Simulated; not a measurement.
{"formula": "CsRu2As2", "space_group": "I4/mmm", "property": "orbital make-up of the electronic states", "method": {"name": "r²SCAN, with Löwdin's projections of the states", "program": "our DFT code", "known_error": "In our tests on 61 crystals, our DFT code and VASP agreed within 0.05 eV on a centre and 1 point on a share nine times in ten, but another choice of orbitals often changes a share by 10 to 60% of itself, and typically moves a centre by 0.1 eV, or by 0.3 for an early metal's d and 0.7 for a metal's p."}, "notes": ["Our DFT code projects the states on free atoms' orbitals, made orthogonal by Löwdin's method, and our own script averages over energy, so counts and shares are approximate.", "A shell's centre is the mean energy of the middle 80% of its filled states, over all its element's atoms, and its marks are the means around their 10% and 90% points. Its count includes its share of the bonds, so a formally empty shell has one too.", "Energies are from the Fermi level, and states are counted down to −12 eV, or −17 for Cs 5p, As 4s and As 4p. A shell may have gaps between its marks, so its centre is a mean and needn't be a level. Weight in a distant band can pull a mark far out, and the centre too.", "Densities of states are of both spins, and are converged to about 5%, except beside narrow peaks and in dips. Those at the Fermi level are averaged over about 0.1 eV, so beside a steep edge they take in its tail.", "The empty d shell of Cs isn't projected on, though those of Ca, Sr and Ba are. So the other atoms' figures take in part of that weight, and can read up to about a fifth higher than they would beside one of those three.", "The rest of the states lies in shells that aren't named, such as most elements' outer s, or in no orbital, as between the atoms. Most metals' empty p shells aren't projected on, so their neighbours' counts and shares take in part of that weight.", "These states are calculated without spin–orbit coupling, which would split Cs 5p."], "values": {"filled_shells": {"Cs 5p": {"electrons_per_atom": 6.0, "centre_eV": -9.3, "lower_mark_eV": -9.7, "upper_mark_eV": -8.9}, "Ru 4d": {"electrons_per_atom": 7.4, "centre_eV": -2.13, "lower_mark_eV": -4.7, "upper_mark_eV": -0.4}, "As 4s": {"electrons_per_atom": 1.6, "centre_eV": -11.14, "lower_mark_eV": -11.8, "upper_mark_eV": -6.2}, "As 4p": {"electrons_per_atom": 3.5, "centre_eV": -3.36, "lower_mark_eV": -4.8, "upper_mark_eV": -1.2}}, "states_at_the_fermi_level_per_eV_per_atom": 0.56, "mean_states_per_eV_per_atom_in_ranges_from_the_fermi_level": {"−1.5 to 0 eV": 1.03, "−0.3 to 0 eV": 1.02, "0 to 0.3 eV": 0.45, "0 to 1.5 eV": 0.27}, "shares_at_the_fermi_level_percent": {"Ru 4d": 74, "As 4p": 18, "As 4s": 2, "the rest": 7}, "states_at_the_fermi_level_per_eV_per_atom_of_its_element": {"Ru 4d": 1.03, "As 4s": 0.029, "As 4p": 0.25}}, "structure": {"cell": {"a": 4.062, "c": 14.751}, "sites": [["Cs", "2a", 0, 0, 0], ["Ru", "4d", 0, 0.5, 0.25], ["As", "4e", 0, 0, 0.339]], "relaxed_in": "r²SCAN", "starting_structure": "a calculated one from the Materials Project"}, "ground_state": {"method": "r²SCAN", "program": "our DFT code", "energy_above_hull_meV_per_atom": 0, "magnetic_order": "none"}, "notes_on_the_results": {"notes": ["Within 1.5 eV of the Fermi level the density of states, per eV and atom and averaged over about 0.1 eV, is highest (1.67) at −0.70 eV. It stays above half of that from −1.13 to −0.12 eV. Within 1.5 eV of the Fermi level it is lowest (0.17) at +1.05 eV."]}, "run_times": {"this_property": ["Our DFT code, r²SCAN single point with density of states (5 atoms, 9×9×9 k-mesh, 17×17×17 k-mesh for the density of states): 12 s on 16 vCPUs (Intel Xeon)."]}}